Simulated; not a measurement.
{"formula": "Cu2Al", "space_group": "Cmcm", "property": "relaxed structure and formation energy", "method": {"name": "r²SCAN", "program": "dft", "known_error": "On alloys and other crystals with few anions or none in our tests, it missed measured formation enthalpies by 0.05 eV per atom and volumes by 1.5% on average. Its competing phases and elements may have used any of our builds. Put on one zero, their energies agreed within 0.13 meV per atom in nine of ten, but about one magnetic run in fifty ended in another state."}, "notes": ["A learned potential took the relaxation's first steps, and DFT finished it. No distortion of lower symmetry was looked for, except any that an order of spins or orbitals brings, so the crystal may be unstable against one.", "The hull is built from a list of measured and predicted phases of these elements, in the same method. Most of those were relaxed by a learned potential and then loosely by DFT, which in a few left the potential's cell as it was.", "In our tests the cohesive energies of 22 transition metals missed by 0.4 eV per atom on average, and a compound carries its elements' errors in proportion.", "The states at the Fermi level are averaged over about 0.1 eV.", "The formation energy is relative to fcc Cu and fcc Al."], "caution": "Some of these results are doubtful; see the notes after them.", "structure": {"cell": {"a": 7.974, "b": 4.365, "c": 4.246}, "sites": [["Cu", "8g", 0.1673, 0.1968, 0.25], ["Al", "4c", 0, 0.7058, 0.25]], "relaxed_in": "r²SCAN", "before_relaxation": {"source": "a calculated one, made by putting other elements into a structure from the Materials Project or the Crystallography Open Database and relaxing it with the learned potential PET-OMat", "space_group": "Cmcm", "cell": {"a": 7.935, "b": 4.454, "c": 4.284}, "sites": [["Cu", "8g", 0.1668, 0.19, 0.25], ["Al", "4c", 0, 0.6987, 0.25]]}}, "values": {"formation_energy_eV_per_atom": -0.224, "energy_above_hull_meV_per_atom": 8, "cohesive_energy_eV_per_atom": 4.02, "band_gap_eV": 0.0, "states_at_fermi_level_per_eV_per_atom": 0.26, "unenhanced_sommerfeld_coefficient_mJ_per_K2_per_mol_of_atoms": 0.62, "density_g_per_cm3": 6.93, "volume_Å3_per_atom": 12.31, "magnetic_order": "none", "dimensions_of_bonding": 3, "is_polar": false, "nearest_neighbours_Å": {"Cu–Al": 2.52}, "neighbours": {"Cu": "5 Al at 2.52 to 2.65 Å and 7 Cu at 2.54 to 2.73 Å [anticuboctahedron]", "Al": "10 Cu at 2.52 to 2.65 Å and 2 Al at 2.78 Å [anticuboctahedron]"}, "lowest_mixture_of_other_formulas": [{"formula": "Cu9Al4", "space_group": "P-43m", "share_of_atoms": 0.867, "formation_energy_eV_per_atom": -0.23, "structure_is_from": "the Materials Project"}, {"formula": "CuAl", "space_group": "C2/m", "share_of_atoms": 0.133, "formation_energy_eV_per_atom": -0.238, "structure_is_from": "the Materials Project"}], "energy_above_that_mixture_meV_per_atom": 8}, "measured": ["Measured on Cu2Al (phase not stated): formation enthalpy -16.5 kcal/mol (298 K).", "Measured on AlCu2 (γ): formation enthalpy -68.9 kJ/mol."], "notes_on_the_results": {"notes": ["Another structure of this formula, one built by analogy with a form of Au₂Al, in space group Immm, lies 4 meV per atom above the crystal, which counts as a tie, and has nearly the same volume.", "The relaxed crystal is itself among the listed phases, one built by analogy with a form of Ag₂Al.", "No lower state came from starting with parallel spins."]}, "run_times": {"relaxation_and_ground_state": ["The learned potential PET-MAD, first guess at the structure, which DFT may not use (6 atoms): 13 s on 4 vCPUs (Intel Xeon).", "r²SCAN single point, 5 runs (6 atoms): from 4 s (448 k-points, light settings) to 10 s (448 k-points, spin-polarised, light settings) on 4 vCPUs (Intel Xeon), summing to 35 s.", "r²SCAN relaxation, 2 runs (6 atoms): 17 s (1,152 k-points, 7 steps) and 19 s (560 k-points, 6 steps) on 4 vCPUs.", "r²SCAN single point with band energies (6 atoms, 640 k-points, bands at 462 k-points): 15 s on 4 vCPUs (AMD EPYC 9R45).", "Together these used 6.6 vCPU-minutes."]}}